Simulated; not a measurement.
{"formula": "Mo2RuSi", "space_group": "Immm", "property": "Bader charges", "method": {"name": "r²SCAN, with Bader's analysis of the density", "program": "our DFT code", "known_error": "In our tests on over 100 crystals, our DFT code's and VASP's mean charges of an element differed by 0.01 e in the median, and by about 0.3 e at most, in perchlorates, where our DFT code's match a calculation with all the electrons."}, "notes": ["A Bader charge is not an oxidation state: in a salt it's usually smaller, and in an alloy it also counts how the atoms share the space.", "Our own script averages the atoms' charges, and gives any maximum of the density on a bond between two like atoms of a non-metal or metalloid to those atoms.", "Electrons between the atoms, as in an electride, count as an atom's unless the density has a maximum there."], "values": {"mean_charges_e": {"Mo": 0.36, "Ru": -0.73, "Si": 0.0}, "mean_basin_volumes_Å3": {"Mo": 13.7, "Ru": 16.1, "Si": 12.7}}, "structure": {"cell": {"a": 3.113, "b": 4.148, "c": 8.695}, "sites": [["Mo", "4i", 0, 0, 0.2556], ["Ru", "2b", 0, 0.5, 0.5], ["Si", "2d", 0.5, 0, 0.5]], "relaxed_in": "r²SCAN", "starting_structure": "a calculated one from the Alexandria database"}, "ground_state": {"method": "r²SCAN", "program": "our DFT code", "energy_above_hull_meV_per_atom": 90, "magnetic_order": "none"}, "run_times": {"this_property": ["Our DFT code, r²SCAN single point with Bader charges (4 atoms, 3,840 k-points): 62 s on 4 vCPUs (Intel Xeon)."]}}